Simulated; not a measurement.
{"formula": "GdIr2B2", "space_group": "Fddd", "property": "phonon-limited electrical resistivity", "method": {"name": "An attempt at harmonic phonons and their coupling to each spin's electrons by linear response in PBEsol, without spin–orbit coupling", "program": "dft", "known_error": "It leaves out magnons and disorder of the spins, and in our tests it gave 0.24 to 0.79 times the measured resistivities of seven magnets that are ordered at 300 K, and Fe's current a polarisation of 21%, against 77% measured in a film (arXiv:2412.20531), but no crystal in those tests has f electrons among its bands."}, "notes": ["It's in PBEsol since we don't run r²SCAN's linear response on magnets.", "The remaining notes are on the crystal's structure and ground state.", "r²SCAN can choose the wrong magnetic order in a metal."], "values": {"resistivity_300K_microohm_cm": null}, "structure": {"origin_choice": 2, "cell": {"a": 5.892, "b": 9.313, "c": 10.707}, "sites": [["Gd", "8a", 0.125, 0.125, 0.125], ["Ir", "16g", 0.125, 0.125, 0.4964], ["B", "16f", 0.125, 0.4449, 0.125]], "relaxed_in": "r²SCAN", "starting_structure": "a measured one from the Crystallography Open Database"}, "ground_state": {"method": "r²SCAN", "program": "dft", "energy_above_hull_meV_per_atom": 0, "magnetic_order": "ferromagnetic"}, "notes_on_the_results": {"notes": ["No value is given. In PBEsol it has an imaginary harmonic phonon, of 4.1i meV at q = (0.67, 0, 0) in the reciprocal axes of the cell that is given. In this magnetic order the crystal may distort, or be held by its atoms' own motion, or the functional may be wrong. A mode this small can also come from too few k-points. In that phonon, B has 57% of the atoms' mean square displacement, Gd 30% and Ir 13%. That displacement is 51% along a, 36% along c and 12% along b. Of the mean square motion between B and its nearest neighbours (Ir), 3% is along the bonds and the rest across them. The run stops at the first phonon past about 2.5i meV, so any that it hadn't reached may be more strongly imaginary. There were 2 runs, in which the phonons' mesh, the k-points and the Fermi surface's mesh stood for supercells of the following widths. At 12, 35 and 93 Å, some phonons came out imaginary between the calculated wavevectors. At 16, 33 and 98 Å, a calculated phonon was imaginary, at 4.1i meV. For the linear response, the crystal was first relaxed again in PBEsol, where its volume is 1.5% smaller. The moments within its atoms' spheres are 2% below the ground state's, and its net moment is 7.11 μB per formula unit, against the ground state's 7.33. PBEsol treats the f electrons of Gd as ordinary band electrons, which is wrong where they are nearly localised."]}, "run_times": {"this_property": ["PBEsol single point (10 atoms, 4×4×4 k-mesh, spin-polarised): 9 s on 4 vCPUs (Intel Xeon).", "PBEsol single point (10 atoms, 9×9×9 k-mesh, spin-polarised): 17 s on 16 vCPUs (Intel Xeon).", "PBEsol relaxation (10 atoms, 256 k-points, spin-polarised, 6 steps): 15 s on 16 vCPUs (Intel Xeon).", "PBEsol DFPT electron–phonon coupling with its ground state and Boltzmann resistivity, stopped early after an imaginary phonon, 2 runs (10 atoms, spin-polarised): 32 min (6×6×6 k-mesh, 3×3×3 q-mesh) and 77 min (432 k-points, 16-point q-mesh) on 60 vCPUs (Intel Xeon).", "Together these used 108 vCPU-hours."]}}